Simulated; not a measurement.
{"formula": "MgBeTe2", "space_group": "P-4m2", "property": "Seebeck coefficient against doping and temperature", "of": {"carriers": "holes"}, "method": {"name": "Boltzmann equation at a constant relaxation time, on r²SCAN's bands with spin–orbit coupling and without rVV10", "program": "The DFT code and BoltzTraP2 26.3.1", "known_error": "In our only tests with gaps over 1 eV in r²SCAN, on three oxides and TiCoSb, whose gaps reach 2.2 eV, it fell short of all 14 measured coefficients, typically by a third."}, "notes": ["BoltzTraP2 interpolated the bands from 232 k-points that symmetry leaves distinct, and misses further points near the edges by about 1 meV.", "Each mass is that of one parabolic band with as many holes and the same conductivity or Seebeck coefficient.", "The values without an axis are for grains of all orientations side by side.", "While one sign of carrier conducts, the coefficient depends on how the relaxation time changes with energy, and not on its length. The second set of values has scattering in proportion to the density of states, which in doped crystals missed measurements by more, nearly always falling short, and sometimes had the wrong sign.", "Doping only moves the Fermi level in the static crystal's bands, which is crude at 10²¹ per cm³. Phonon drag and polarons are left out, and whether the crystal can be so doped or so heated isn't calculated.", "The remaining notes are on the crystal's structure and ground state.", "The gap in r²SCAN+rVV10 is typically 20 to 30% too narrow, by our tests.", "With spin–orbit coupling a gap in r²SCAN+rVV10 is usually too narrow, so it needn't be nearer the real one than the gap without."], "caution": "Some of these results are doubtful; see the notes after them.", "structure": {"cell": {"a": 4.203, "c": 6.247}, "sites": [["Mg", "1a", 0, 0, 0], ["Be", "1c", 0.5, 0.5, 0.5], ["Te", "2g", 0, 0.5, 0.2847]], "relaxed_in": "r²SCAN+rVV10", "starting_structure": "a calculated one from the Alexandria database"}, "values": {"net_doping_per_cm3": [1e+18, 1e+19, 1e+20, 1e+21], "seebeck_coefficient_microvolt_per_K": {"300 K": [406, 223, 110, 45], "600 K": [559, 366, 202, 87], "900 K": [650, 453, 270, 125]}, "seebeck_coefficient_with_scattering_by_density_of_states_microvolt_per_K": {"300 K": [318, 135, 32, 18], "600 K": [439, 246, 94, 34], "900 K": [522, 326, 153, 52]}, "seebeck_coefficient_by_axis_microvolt_per_K": {"a": {"300 K": [400, 218, 107, 46], "600 K": [554, 361, 200, 91], "900 K": [649, 453, 271, 131]}, "c": {"300 K": [426, 243, 121, 41], "600 K": [576, 381, 210, 77], "900 K": [651, 454, 266, 104]}}, "conductivity_over_relaxation_time_1e18_per_ohm_m_s": {"300 K": [0.051, 0.48, 3.6, 31], "600 K": [0.039, 0.38, 3.5, 30], "900 K": [0.034, 0.34, 3.3, 29]}, "conductivity_over_relaxation_time_by_axis_1e18_per_ohm_m_s": {"a": {"300 K": [0.062, 0.57, 4.1, 34], "600 K": [0.044, 0.44, 3.9, 34], "900 K": [0.038, 0.38, 3.7, 33]}, "c": {"300 K": [0.031, 0.3, 2.7, 24], "600 K": [0.027, 0.27, 2.6, 23], "900 K": [0.025, 0.25, 2.4, 21]}}, "fermi_level_below_the_valence_band_top_eV": {"300 K": [-0.05, 0.01, 0.11, 0.33], "600 K": [-0.19, -0.06, 0.08, 0.32], "900 K": [-0.35, -0.17, 0.02, 0.29]}, "conductivity_mass_in_electron_masses": {"300 K": [0.55, 0.59, 0.78, 0.91], "600 K": [0.73, 0.74, 0.81, 0.94], "900 K": [0.83, 0.83, 0.87, 0.98]}, "seebeck_mass_in_electron_masses": {"300 K": [0.51, 0.54, 0.87, 1.5], "600 K": [0.83, 0.86, 1.1, 1.5], "900 K": [1.1, 1.1, 1.2, 1.6]}, "highest_power_factor_over_relaxation_time_1e10_W_per_m_K2_s": {"300 K": 6.6, "600 K": 23, "900 K": 45}, "doping_at_that_power_factor_per_cm3": {"300 K": 5e+20, "600 K": 9e+20, "900 K": 1e+21}, "seebeck_coefficient_at_that_power_factor_microvolt_per_K": {"300 K": 64, "600 K": 90, "900 K": 125}, "with_a_coefficient_of_at_least_100_microvolt_per_K": {"highest_power_factor_over_relaxation_time_1e10_W_per_m_K2_s": {"300 K": 5.0, "600 K": 23}, "doping_at_that_power_factor_per_cm3": {"300 K": 1e+20, "600 K": 7e+20}, "seebeck_coefficient_at_that_power_factor_microvolt_per_K": {"300 K": 101, "600 K": 100}}, "gap_of_these_bands_eV": 2.34}, "ground_state": {"method": "r²SCAN+rVV10", "program": "dft", "energy_above_hull_meV_per_atom": 69, "magnetic_order": "none"}, "notes_on_the_results": {"notes": ["The bands have a gap of 2.34 eV, against a gap of 2.61 eV without spin–orbit coupling.", "Within 0.3 eV of their top, the valence bands have maxima at Γ (one valley) and at Γ (one valley, 0.17 eV lower).", "The highest power factor is sought among the dopings of 10¹⁷ to 10²¹ per cm³ that give the coefficient the carriers' own sign, and leave the Fermi level within 0.5 eV of the gap. At 900 K it is still rising at one of those limits. At 300 and 600 K its coefficient is under 100 μV/K in size, so the carriers' own conduction of heat would leave a poor thermoelectric."]}, "run_times": {"this_property": ["r²SCAN single point, 2 runs (4 atoms): 8 s (96 k-points) and 12 s (384 k-points) on 4 vCPUs (AMD EPYC).", "r²SCAN single point with band energies, 2 runs (4 atoms, 96 k-points): 6 s (bands at 23 k-points) and 13 s (bands at 78 k-points) on 4 vCPUs (AMD EPYC).", "r²SCAN+SOC single point with band energies (4 atoms, 96 k-points, bands at 50 k-points): 28 s on 4 vCPUs (Intel Xeon).", "r²SCAN+SOC single point with band energies, 2 runs (4 atoms, 96 k-points): 8 s (bands at 136 k-points) and 8 s (bands at 78 k-points) on 16 vCPUs (Intel Xeon).", "BoltzTraP2, band interpolation and Boltzmann transport (4 atoms, 14 bands, 232 irreducible k-points): 6 s on 4 vCPUs (AMD EPYC).", "BoltzTraP2, band interpolation and search for valleys (4 atoms, 14 bands, 232 irreducible k-points): 5 s on 4 vCPUs (AMD EPYC).", "Together these used 9.5 vCPU-minutes."]}}